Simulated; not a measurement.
{"formula": "Fe2Pd9Cu", "space_group": "P4/mmm", "property": "magnetocrystalline anisotropy and orbital moments", "method": {"name": "r²SCAN with spin–orbit coupling, in the projected form, by second variation, summed by tetrahedra", "program": "dft", "known_error": "On 20 ferromagnetic metals in our tests, given their measured structures and orders, it had the measured easy direction for 16 and the anisotropy constant within a factor of two for 10, but another order can reverse its sign. r²SCAN has no unique form for spins that can tilt. On 60 random magnets with small cells, in the DFT code but with smearing, older PAW data and coarser k-meshes, the spin–orbit part in its multicollinear form, which we trust less, differed from the projected form's by a median of 21%, and had the other sign for 6. In the projected form, second variation came within 10% of self-consistent runs for 56 of the 58 of those that had both."}, "notes": ["The anisotropy is for 0 K, and includes the dipolar energy. We haven't tested the orbital moments against measurements.", "An element's sites are numbered as they come in the structure.", "The remaining notes are on the crystal's structure and ground state.", "r²SCAN puts the magnetic metals Cr, Fe and Co too low in energy beside many of their compounds, so one that has been made can seem unstable, most of all where that element is among its competing phases.", "r²SCAN can give a metal moments that are too large, or that the real one lacks, and can choose the wrong order."], "values": {"anisotropy_constant_MJ_per_m3": -0.28, "anisotropy_energy_meV_per_magnetic_atom": -0.15, "easy_plane_at_right_angles_to": "c", "direction_is_clear_of_the_k_point_error": true, "field_that_turns_it_out_of_the_plane_T": 1.1, "spin_magnetisation_T": 0.66, "orbital_moments_μB": {"spins along c": {"Fe": 0.066, "Pd1": 0.033, "Pd2": 0.033, "Pd3": 0.035, "Pd4": 0.031}, "spins along a": {"Fe": 0.063, "Pd1": 0.035, "Pd2": 0.036, "Pd3": 0.033, "Pd4": 0.034}}}, "structure": {"cell": {"a": 3.859, "c": 11.53}, "sites": [["Fe", "2g", 0, 0, 0.3293], ["Pd", "1c", 0.5, 0.5, 0], ["Pd", "2e", 0, 0.5, 0.5], ["Pd", "2h", 0.5, 0.5, 0.3342], ["Pd", "4i", 0, 0.5, 0.1681], ["Cu", "1a", 0, 0, 0]], "relaxed_in": "r²SCAN", "starting_structure": "a calculated one from the Alexandria database"}, "ground_state": {"method": "r²SCAN", "program": "dft", "energy_above_hull_meV_per_atom": 22, "magnetic_order": "ferromagnetic"}, "notes_on_the_results": {"notes": ["Spin–orbit coupling is added to the collinear state by second variation. In r²SCAN the spin moments within atomic spheres are Fe 3.55, Pd1 0.27, Pd2 0.36, Pd3 0.36, Pd4 0.32 μB. The magnetic atoms are taken to be those of Fe.", "The spins lie in the plane at right angles to c. Along c they cost 0.151 meV per magnetic atom more, so K = −0.282 MJ/m³, to within about 0.032 from the k-points and how they are summed.", "In meV per magnetic atom, the energy along a less that along c is made of −0.144 from spin–orbit coupling in second variation with smearing, +0.022 from removing the smearing and −0.029 from the dipolar fields between the atoms (without a sample's shape). Half the change in each element's spin–orbit energy is Fe +0.018, Pd −0.162, Cu −0.001. That splits what two elements cause together equally between them, and would add up to the first part if second order were exact.", "Orbital moments are means over a site's atoms, projected on orthogonalised (Löwdin) atomic orbitals, in second variation, and positive where parallel to the atom's spin.", "As a magnet it has no easy axis, and so no magnetic hardness.", "The dipolar part is summed over the spin density of the run without spin–orbit coupling. It leaves out each atom's field on itself, taking an atom to be all the points that lie nearest to it.", "In its projected form, r²SCAN sees the spin density only along the direction that is being tested, so a tilt of the spins away from that direction has no exchange field.", "The finest k-mesh has 7,776 points. The directions' energies are summed on it by tetrahedra, which have no smearing but converge more slowly with the k-mesh. The density, the spin and orbital moments and the elements' shares have a Gaussian smearing of 0.1 eV. The PAW data and the cutoff, of 561 eV, are the defaults of the DFT code."]}, "run_times": {"this_property": ["r²SCAN single point (12 atoms, 288 k-points, spin-polarised): 18 s on 8 vCPUs (Intel Xeon).", "NumPy and SciPy, dipolar sum over the spin density: 4 s on 8 vCPUs (Intel Xeon).", "r²SCAN single point with force-theorem magnetic anisotropy, continued from the converged state, 2 runs (12 atoms, 288 k-points, spin-polarised): 2.5 min (2,304-point k-mesh for the non-self-consistent bands) and 5.4 min (7,776-point k-mesh for the non-self-consistent bands) on 8 vCPUs (Intel Xeon).", "Together these used 66 vCPU-minutes."]}}